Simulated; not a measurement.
{"formula": "C10H22PPt", "space_group": "P-1", "property": "band gap", "method": {"name": "HSE06, without phonons or spin–orbit coupling, but for the values that name the coupling", "program": "dft", "known_error": "In our tests on crystals of molecules or rare-gas atoms, HSE06's gap was 2 to 4.6 eV narrower than our G₀W₀'s and 3.8 narrower than one measured band gap, though 0.3 above one edge of absorption."}, "notes": ["The change that spin–orbit coupling makes to the gap is from HSE06 made self-consistent with it.", "Coordinates of k are in the reciprocal axes of the conventional cell."], "structure": {"cell": {"a": 7.821, "b": 8.045, "c": 9.78, "alpha": 93.83, "beta": 95.75, "gamma": 109.31}, "sites": [["Pt", "2i", 0.1167, 0.1095, 0.4301], ["C", "2i", -0.0066, 0.3002, 0.8793], ["C", "2i", 0.0479, 0.3262, 0.7344], ["C", "2i", 0.1206, 0.6819, 0.3641], ["C", "2i", 0.243, 0.2282, 0.2641], ["C", "2i", 0.193, 0.5085, 0.733], ["C", "2i", 0.2361, 0.0063, 0.9001], ["C", "2i", 0.3486, 0.3159, 0.3927], ["C", "2i", 0.3116, 0.1105, 0.7812], ["C", "2i", 0.3925, 0.9994, 0.6916], ["C", "2i", 0.4614, 0.2853, 0.839], ["P", "2i", 0.1199, 0.1397, 0.6648], ["H", "2i", -0.0711, 0.3967, 0.9087], ["H", "2i", 0.1046, 0.8321, 0.1175], ["H", "2i", 0.0865, 0.6622, 0.4688], ["H", "2i", 0.1696, 0.5762, 0.3277], ["H", "2i", 0.1111, 0.3202, 0.9568], ["H", "2i", 0.1624, 0.2933, 0.2057], ["H", "2i", 0.1361, 0.8771, 0.861], ["H", "2i", 0.2304, 0.809, 0.368], ["H", "2i", 0.1318, 0.6101, 0.7555], ["H", "2i", 0.239, 0.5244, 0.6315], ["H", "2i", 0.1707, 0.0756, 0.9656], ["H", "2i", 0.2881, 0.875, 0.6465], ["H", "2i", 0.2913, 0.1422, 0.2002], ["H", "2i", 0.3499, 0.4466, 0.429], ["H", "2i", 0.3123, 0.534, 0.8095], ["H", "2i", 0.3484, -0.0146, 0.965], ["H", "2i", 0.4533, 0.0704, 0.6075], ["H", "2i", 0.4222, 0.7438, 0.1095], ["H", "2i", 0.4735, 0.2905, 0.4263], ["H", "2i", 0.4152, 0.3597, 0.916], ["H", "2i", 0.4985, 0.9685, 0.756], ["H", "2i", 0.4901, 0.6304, 0.242]], "relaxed_in": "r²SCAN+rVV10", "starting_structure": "a measured one from the Crystallography Open Database"}, "values": {"band_gap_eV": 4.04, "gap_type": "indirect", "valence_top_at": "zone-boundary point k = (0.5, −0.5, 0)", "conduction_bottom_at": "zone-boundary point k = (0.5, 0, −0.5)", "least_direct_gap_eV": 4.07, "least_direct_gap_at": "zone-boundary point k = (0.5, 0, −0.5)", "band_gap_with_spin_orbit_eV": 4.04, "gap_type_with_spin_orbit": "indirect, but nearly direct", "least_direct_gap_with_spin_orbit_eV": 4.07}, "ground_state": {"method": "r²SCAN+rVV10", "program": "dft", "energy_above_hull_meV_per_atom": 97, "band_gap_eV": 3.37, "band_gap_with_spin_orbit_eV": 3.33, "magnetic_order": "none"}, "notes_on_the_results": {"notes": ["The remaining notes are on the crystal's structure and ground state.", "Its volume ends 9% smaller than in the measured structure from which it began. The calculation leaves out thermal and zero-point expansion."]}, "run_times": {"this_property": ["HSE06 single point with band energies, 2 runs (68 atoms): 31 s (8 k-points, bands at 2 k-points) and 37 s (12 k-points, bands at 8 k-points) on 16 vCPUs (Intel Xeon).", "HSE06+SOC single point with band energies (68 atoms, 8 k-points, bands at 2 k-points): 96 s on 32 vCPUs (Intel Xeon).", "Together these used 69 vCPU-minutes."]}}